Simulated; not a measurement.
{"formula": "SrCa2Ti2O7", "space_group": "P4_2/mnm", "property": "relaxed structure and formation energy", "method": {"name": "r²SCAN", "program": "dft", "known_error": "On oxides and halides in our tests, it missed measured formation enthalpies by 0.07 eV per atom and volumes by 1% on average. Its competing phases and elements may have used any of our builds. Put on one zero, their energies agreed within 0.13 meV per atom in nine of ten, but about one magnetic run in fifty ended in another state."}, "notes": ["A learned potential took the relaxation's first steps, and DFT finished it. No distortion of lower symmetry was looked for, except any that an order of spins or orbitals brings, so the crystal may be unstable against one.", "The hull is built from a list of measured and predicted phases of these elements, in the same method. Most of those were relaxed by a learned potential and then loosely by DFT, which in a few left the potential's cell as it was.", "In our tests the cohesive energies of 22 transition metals missed by 0.4 eV per atom on average, and a compound carries its elements' errors in proportion.", "A label such as O1 counts that element's sites, in the structure's order.", "The formation energy is relative to fcc Sr (ferromagnetic in r²SCAN, unlike the real metal; the moments lower that metal by about 8 meV per Sr atom), fcc Ca, ω-Ti (lower in r²SCAN than its usual form) and O₂ molecules.", "Our list of phases has no other structure of this formula, so none was compared.", "The gap in r²SCAN is typically 20 to 30% too narrow, by our tests."], "structure": {"cell": {"a": 5.501, "c": 19.355}, "sites": [["Sr", "4f", 0.2479, 0.2479, 0], ["Ca", "8j", 0.2311, 0.2311, 0.1859], ["Ti", "8j", 0.2483, 0.2483, 0.397], ["O", "4e", 0, 0, 0.0885], ["O", "4e", 0, 0, 0.3835], ["O", "4g", 0.2809, 0.7191, 0], ["O", "8h", 0, 0.5, 0.1018], ["O", "8j", 0.2935, 0.2935, 0.2998]], "relaxed_in": "r²SCAN", "before_relaxation": {"source": "a calculated one from the Open Quantum Materials Database", "space_group": "P4_2/mnm", "cell": {"a": 5.52, "c": 19.251}, "sites": [["Sr", "4f", 0.2481, 0.2481, 0], ["Ca", "8j", 0.2298, 0.2298, 0.1858], ["Ti", "8j", 0.248, 0.248, 0.3966], ["O", "4e", 0, 0, 0.0871], ["O", "4e", 0, 0, 0.3809], ["O", "4g", 0.2857, 0.7143, 0], ["O", "8h", 0, 0.5, 0.102], ["O", "8j", 0.2978, 0.2978, 0.2985]]}}, "values": {"formation_energy_eV_per_atom": -3.404, "energy_above_hull_meV_per_atom": 10, "cohesive_energy_eV_per_atom": 6.34, "band_gap_eV": 2.47, "gap_is_direct": true, "least_direct_gap_eV": 2.47, "density_g_per_cm3": 4.26, "volume_Å3_per_atom": 12.2, "magnetic_order": "none", "dimensions_of_bonding": 3, "is_polar": false, "nearest_neighbours_Å": {"Ti–O": 1.91, "Ca–O": 2.26, "Sr–O": 2.58}, "neighbours": {"Sr": "12 O at 2.58 to 2.99 Å [SrO₁₂ cuboctahedron]", "Ca": "9 O (7 at 2.26 to 2.61 and 2 at 3.11 Å) and 2 Ti at 3.11 Å", "Ti": "6 O at 1.91 to 2.01 Å [TiO₆ octahedron]", "O1 and O4": "2 Ti at 1.95 to 1.98 Å (164 to 179° apart), 2 Sr at 2.58 to 2.77 Å and 2 Ca at 2.54 to 2.61 Å", "O2": "2 Ti at 1.95 Å (165° apart), 2 Ca at 2.49 Å and 2 Sr at 2.99 Å", "O3": "2 Ti at 2.01 Å (167° apart) and 4 Sr (2 at 2.60 and 2 at 2.92 Å)", "O5": "1 Ti at 1.91 Å and 5 Ca (1 at 2.26, 2 at 2.43 and 2 at 3.11 Å)"}, "shortest_distances_of_other_pairs_Å": {"Sr–Ti": 3.4, "Ca–Ca": 3.6, "Sr–Ca": 3.6, "Sr–Sr": 3.86, "Ti–Ti": 3.86}, "lowest_mixture_of_other_formulas": [{"formula": "Ca2TiO4", "space_group": "Pnma", "share_of_atoms": 0.583, "formation_energy_eV_per_atom": -3.386, "structure_is_by_analogy": true}, {"formula": "SrTiO3", "space_group": "I4/mcm", "share_of_atoms": 0.417, "formation_energy_eV_per_atom": -3.454, "structure_is_from": "the Materials Project"}], "energy_above_that_mixture_meV_per_atom": 10}, "notes_on_the_results": {"notes": ["Through its 12 O, Sr shares faces with 4 Sr, 2 Ca and 8 Ti, and corners with 4 Sr and 8 Ca. Through its 9 O, Ca shares faces with 1 Sr, 4 Ca and 4 Ti, edges with 4 Ca, and corners with 4 Sr, 4 Ca and 1 Ti. Through its 6 O, Ti shares faces with 4 Sr and 4 Ca, and corners with 1 Ca and 5 Ti (Ti–O–Ti 164 to 179°).", "No moments survive from a start with parallel spins.", "The band gap is direct, at Γ."]}, "run_times": {"relaxation_and_ground_state": ["The learned potential PET-MAD, first guess at the structure, which DFT may not use (48 atoms): 12 s on 4 vCPUs (AMD EPYC).", "r²SCAN single point (48 atoms, 16 k-points, spin-polarised): 56 s on 4 vCPUs (Intel Xeon).", "r²SCAN single point (48 atoms, 64 k-points): 11 s on 16 vCPUs (AMD EPYC).", "r²SCAN relaxation (48 atoms, 16 k-points, 5 steps): 16 s on 16 vCPUs (Intel Xeon).", "r²SCAN single point with band energies (48 atoms, 16 k-points, bands at 24 k-points): 20 s on 16 vCPUs (Intel Xeon).", "r²SCAN single point with band energies (48 atoms, 16 k-points, bands at 3 k-points): 17 s on 4 vCPUs (Intel Xeon).", "Together these used 18 vCPU-minutes."]}}